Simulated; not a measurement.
{"formula": "SrMg2ZnIn4", "space_group": "R-3m", "property": "optical response and colour of a metal", "method": {"name": "r²SCAN", "program": "dft", "known_error": "In our tests on 21 metals, its reflectance near 633 nm missed the measured one by 4 percentage points in the median, but by 19 to 28 in copper, TiN and AuAl₂, and in an earlier test by 38 in VN."}, "notes": ["The spectrum is that of independent particles, without local fields or spin–orbit coupling. The free electrons' damping isn't calculated, but taken as 0.1 eV. The transitions between bands are smeared by 0.1 eV, and their lifetimes, which would smooth peaks and dips, are left out.", "A reflectance is a flat surface's at normal incidence, and the colour is that of its mirror reflection in daylight. They and ε are means over polarisations. The film is free-standing and has that mean ε, and the sunlight is AM1.5G. The sphere is far smaller than the wavelength, and a value for a range is a mean over photon energy.", "The lowest plasmon is taken as the first energy at which ε₁ rises through zero with an ε₂ under 2, or under 5 if that zero is sharp. The strongest peak of energy loss can lie far higher. Over 8 eV ε₁ often grazes zero, so the plasmon can be many eV wide, and another zero could have counted. Its energy hasn't been tested against measurement."], "values": {"unscreened_plasma_energy_of_free_electrons_eV": 4.4, "least_unscreened_plasma_energy_over_polarisations_eV": 3.31, "polarisation_of_plasmon_and_onset": "across c", "lowest_plasmon_eV": 10.91, "interband_onset_eV": null, "reflectance_percent": {"450 nm": 77, "550 nm": 78, "633 nm": 76, "650 nm": 76}, "permittivity_at_633_nm": {"ε1": -20, "ε2": 25}, "interband_ε2": {"0.5 eV": 119, "0.75 eV": 118, "1 eV": 75, "1.25 eV": 43, "1.5 eV": 36, "2 eV": 24, "3 eV": 9.1, "5 eV": 2.0}, "plasmonic_quality_−ε1/ε2_at_633_nm": 0.8, "colour_CIELAB": {"L*": 90, "a*": -1, "b*": 0, "C*": 1}, "sunlight_absorbed_by_an_opaque_piece_percent": 23, "daylight_through_a_10_nm_film_percent": 16, "width_of_hyperbolic_range_eV": 0.0, "absorption_of_a_small_sphere_in_water_um2_per_um3": {"400 to 700 nm": 8.7, "700 to 1350 nm": 2.1}, "mean_interband_ε2_from_800_to_2500_nm": 77}, "structure": {"cell": {"a": 4.988, "c": 28.441}, "sites": [["Sr", "3a", 0, 0, 0], ["Mg", "6c", 0, 0, 0.2401], ["Zn", "3b", 0, 0, 0.5], ["In", "6c", 0, 0, 0.1301], ["In", "6c", 0, 0, 0.4012]], "relaxed_in": "r²SCAN", "starting_structure": "a calculated one from the Alexandria database"}, "ground_state": {"method": "r²SCAN", "program": "dft", "energy_above_hull_meV_per_atom": 127, "magnetic_order": "none"}, "notes_on_the_results": {"notes": ["The free electrons' plasma energy is 4.40 eV (4.8 across c and 3.3 along c). The plasmon is given for light polarised across c, where the crystal conducts best. With the transitions between bands, the lowest plasmon lies at 10.91 eV, where that polarisation's ε₁ rises through zero and ε₂, with the free electrons' part, is 0.20.", "For light polarised across c, the ε₂ of the transitions between bands is already over 1 at 0.3 eV, the lowest energy that is looked at, so no onset is given. A clear window, in which it stays under 1 just above the plasmon, is looked for only where the plasmon lies under 5 eV.", "At 633 nm, by axis, ε is −29 + 20i across c and −3.1 + 36i along c. Depending on the polarisation, it reflects 82% across c and 64% along c, a contrast of 18 points.", "The absorption of a small sphere of it in water has no strong, clear peak between 0.5 and 5 eV, but rises to 173 μm² per μm³ by 5 eV. The sphere's plasmon needs ε₁ near −3.5 and a small ε₂.", "From 0.46 eV to 1.63 eV, ε₁ is negative for one polarisation and positive for another. But to count as hyperbolic it has to be larger in size than ε₂ in both, and no such range is 0.05 eV wide. Within that stretch it comes nearest at 1.04 eV, where ε is −80 + 86i across c and 20 + 35i along c."]}, "run_times": {"this_property": ["r²SCAN single point with independent-particle optics (8 atoms, 392 k-points, 111 bands, k·p interpolation between the k-points): 96 s on 4 vCPUs (Intel Xeon)."]}}